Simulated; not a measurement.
{"formula": "NbSe2", "space_group": "P-6m2", "property": "orbital make-up of the electronic states", "method": {"name": "r²SCAN+rVV10, with Löwdin's projections of the states", "program": "our DFT code", "known_error": "In our tests on 61 crystals, our DFT code and VASP agreed within 0.05 eV on a centre and 1 point on a share nine times in ten, but another choice of orbitals often changes a share by 10 to 60% of itself, and typically moves a centre by 0.1 eV, or by 0.3 for an early metal's d and 0.7 for a metal's p."}, "notes": ["Our DFT code projects the states on free atoms' orbitals, made orthogonal by Löwdin's method, and our own script averages over energy, so counts and shares are approximate.", "The remaining notes are on the crystal's structure and ground state.", "r²SCAN+rVV10 can give a metal moments that are too large, or that the real one lacks, and can choose the wrong order."], "caution": "The crystal's structure or ground state is in some doubt; see the notes after the results.", "values": {"filled_shells": null, "shares_at_the_fermi_level_percent": null}, "structure": {"cell": {"a": 3.481, "c": 25.451}, "sites": [["Nb", "1a", 0, 0, 0], ["Nb", "1d", "1/3", "2/3", 0.5], ["Nb", "2g", 0, 0, 0.2474], ["Se", "2g", 0, 0, 0.4346], ["Se", "2h", "1/3", "2/3", 0.1827], ["Se", "2i", "2/3", "1/3", 0.0653], ["Se", "2i", "2/3", "1/3", 0.3123]], "relaxed_in": "r²SCAN+rVV10", "starting_structure": "a calculated one from the Materials Project"}, "ground_state": {"method": "r²SCAN+rVV10", "program": "our DFT code", "energy_above_hull_meV_per_atom": 24, "magnetic_order": "ferromagnetic", "kind_of_order_is_decided_in_this_method": false}, "notes_on_the_results": {"notes": ["A run for this analysis departs from the ground state's: a moment differs by 0.17 μB. So one of the two isn't converged, or they are in different states. For that reason its figures, which follow, don't count as the crystal's values. Filled states per atom, of the shells that this analysis covers, with their centre, and in brackets their mean energies around the 10% and the 90% mark: Nb 4d, 4.1 electrons at −3.13 eV (−8.36 to −0.57); Se 4p, 4.3 electrons at −3.28 eV (−5.19 to −1.39). Energies are from the Fermi level, and states are counted down to −17 eV. A shell may have gaps between its marks, and a little weight in a distant band can pull either one far out.", "A run for this analysis departs from the ground state's: a moment differs by 0.17 μB. So one of the two isn't converged, or they are in different states. For that reason its figures, which follow, don't count as the crystal's values. States at the Fermi level, per eV and per atom of each element: Nb 4d 1.280 and Se 4p 0.193. So the states there are 73% Nb 4d, 22% Se 4p and 5% in other orbitals. All the states, of both spins, per eV and atom: 0.583 at the Fermi level. Below it they average 0.362 over 0.3 eV and 0.405 over 1.5 eV, and above it 0.650 and 0.423. Within 1.5 eV of the Fermi level, and averaged over about 0.1 eV, that density is highest (0.80) at the lower end of that range. It is lowest (0.22) at +0.75 eV.", "The remaining notes are on the crystal's structure and ground state.", "The crystal lies 24 meV per atom above another structure of this formula, a measured one (COD 1539310) in space group P6_3/mmc.", "The magnetic order is undecided, since the lowest states are too close to rank with confidence."]}, "run_times": {"this_property": ["Our DFT code, r²SCAN+rVV10 single point with density of states, 2 runs (12 atoms, 1,452-point k-mesh for the density of states, spin-polarised): 1.8 min (432 k-points) and 3.5 min (972 k-points) on 16 vCPUs (AMD EPYC)."]}}